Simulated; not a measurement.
{"material": "amorphous Ga₂₉Se₇₁", "family": "infrared chalcogenide glasses", "design": {"base": "Se", "second": "Ga", "second_percent": 29, "third": null, "third_percent": 0, "fourth": null, "fourth_percent": 0}, "nominal_atomic_percent": {"Ga": 29.0, "Se": 71.0}, "method": "One cell of this glass. A learned potential (a NEP) made a melt of about 100 atoms at 1400 K. The DFT code then cooled it on r²SCAN+rVV10's own forces, from 1200 to 300 K at 14 K/ps under 0.3 GPa, at Γ, with large-core PAW datasets, a cutoff of 300 eV, a smearing of 0.15 eV, steps of 10 fs and a loose convergence of the electrons. It then relaxed the atoms and the volume at 0 K, with its usual datasets. One cell's values scatter about the glass's. The load was chosen to bring six trial glasses near their measured densities when a learned potential cooled them. So fast a quench leaves more disorder than a real glass has, and the composition may really crystallise or unmix. The DFT code calculated the cells in r²SCAN+rVV10 at Γ, without spin. A cell counts as relaxed if no force is over 0.15 eV/Å. A learned potential proposes how the ions follow a strain or a field, and directions in which it slides are pinned. That can leave one cell's modulus a fifth too high. The moduli are Voigt's averages, an upper bound. Neighbours are counted within 0.4 Å of the sum of their covalent radii but not across four-membered rings, and their means are over the atoms. The mean bond length averages each kind of bond's median. The formation energy is from the elements' crystals, in the same build and at the same cutoff but on their own k-meshes, with no correction. The electrons' responses are plain r²SCAN's. ε∞ and the Born charges are by perturbation theory, on a shifted 2×2×2 mesh. The spectrum is the DFT code's, of independent electrons on a 2×2×2 mesh, with the empty bands raised by HSE06's shift. Tauc's line is fitted where α is 100,000 to 400,000 per cm. The index is at 1550 nm, from that spectrum alone. The index leaves out the defects' absorption, below the Tauc gap or under 0.25 eV in r²SCAN. From that cut up to the foot of the range of Tauc's fit, or to 0.2 eV above the cut if that is higher, ε₂ is capped by a curve of Tauc's form, (1 − cut/E)², which is scaled to meet the spectrum there, so that ε₂ falls to zero with no step. That shape is a choice. The cut, and the share of ε₂ that the cap keeps, are the whole glass's. A nearly gapless cell's index can be a fifth from the others'.", "check_against_measurements": "None of these values has been checked against measurements.", "atoms_in_the_cell": {"Ga": 28, "Se": 69}, "density_g_per_cm3": 4.607, "youngs_modulus_gpa": null, "mean_coordination": 2.907, "mean_bond_length_angstrom": 2.425, "formation_energy_ev_per_atom": -0.384, "static_dielectric_constant": 12.786, "refractive_index": 2.667, "tauc_gap_ev": null, "bulk_modulus_gpa": null, "shear_modulus_gpa": null, "electronic_dielectric_constant": 7.396, "hse06_gap_between_levels_at_gamma_ev": 1.83, "failures": [], "structure_relaxed_by_dft": {"cubic_cell_side_angstrom": 13.869, "positions_angstrom": {"Ga": [[0.505, 7.218, 13.598], [2.907, 6.536, 11.587], [0.353, 5.39, 6.071], [3.697, 5.692, 1.756], [5.751, 12.202, 13.321], [4.887, 3.053, 6.14], [7.705, 4.343, 6.631], [5.034, 11.699, 7.078], [12.372, 11.718, 9.977], [5.015, 13.57, 3.617], [13.846, 6.23, 9.725], [10.923, 6.014, 7.708], [5.518, 4.436, 10.122], [8.152, 1.309, 13.377], [0.304, 8.373, 6.992], [1.613, 7.908, 3.254], [11.975, 1.152, 0.492], [1.548, 0.446, 11.177], [1.39, 13.497, 8.305], [6.183, 3.524, 3.202], [11.501, 1.713, 10.88], [11.117, 12.037, 2.206], [10.39, 8.33, 10.983], [2.545, 2.356, 3.704], [6.855, 9.054, 11.045], [11.243, 12.241, 6.059], [4.079, 8.678, 13.863], [11.682, 9.81, 13.837]], "Se": [[11.02, 0.491, 2.583], [8.179, 7.902, 5.493], [7.733, 4.499, 1.683], [9.406, 2.84, 5.861], [4.915, 2.722, 11.686], [2.556, 2.909, 5.994], [3.472, 12.01, 12.772], [13.184, 0.719, 7.85], [8.502, 6.519, 7.477], [0.774, 5.418, 11.956], [6.257, 9.784, 13.486], [13.745, 2.208, 11.336], [0.338, 4.396, 8.23], [4.881, 9.449, 7.826], [1.268, 11.454, 3.284], [6.007, 13.383, 8.393], [9.778, 12.497, 12.459], [6.255, 1.548, 4.659], [6.654, 3.184, 13.222], [9.582, 7.231, 12.98], [5.651, 11.528, 4.687], [5.828, 13.808, 1.306], [7.451, 13.316, 11.856], [2.443, 0.185, 13.352], [2.07, 8.79, 12.491], [13.864, 10.721, 6.65], [3.943, 6.111, 9.526], [9.64, 10.761, 0.809], [4.531, 6.29, 13.444], [3.045, 0.98, 9.355], [11.143, 3.492, 7.35], [4.807, 9.851, 10.155], [8.181, 0.297, 1.697], [12.637, 13.038, 13.092], [2.251, 10.842, 5.405], [12.599, 0.243, 5.628], [3.679, 9.09, 2.416], [8.077, 12.322, 8.001], [12.191, 7.584, 0.628], [4.041, 3.328, 2.002], [13.747, 9.505, 3.232], [12.259, 7.104, 6.05], [7.835, 5.231, 10.423], [4.919, 7.203, 3.186], [2.852, 12.876, 6.45], [11.395, 6.258, 10.029], [10.86, 10.694, 4.223], [10.64, 13.384, 10.286], [13.242, 11.517, 0.942], [0.013, 2.637, 0.819], [8.772, 9.53, 9.771], [12.314, 9.719, 11.493], [8.798, 13.092, 5.889], [12.99, 4.423, 4.243], [6.253, 3.057, 8.135], [2.756, 0.083, 3.02], [8.363, 11.308, 4.356], [0.916, 8.317, 9.238], [10.053, 2.97, 9.398], [5.909, 5.052, 5.114], [0.88, 12.05, 10.197], [2.034, 7.179, 5.592], [10.358, 2.379, 12.982], [7.392, 6.813, 12.122], [9.472, 5.151, 3.166], [0.088, 2.46, 3.206], [11.559, 10.696, 7.891], [9.548, 7.416, 3.647], [1.301, 6.03, 1.79]]}}, "notes_on_the_results": {"why_null": "Values of tauc_gap_ev that aren't known to be sound are left out. Values of youngs_modulus_gpa, bulk_modulus_gpa and shear_modulus_gpa that aren't known to be sound are left out."}, "run_times": ["melt and quench on a learned NEP in LAMMPS, and an anneal on PET-MAD-S 1.6, of which only 4 hot melts are used here, 6 runs (97 to 103 atoms): 1,382 to 1,826 s each on 4 vCPUs (AMD EPYC).", "r²SCAN+rVV10 dynamics in the DFT code, for one of a quench's four stages, 16 runs (97 to 103 atoms): 178 to 384 s each on one H100.", "r²SCAN+rVV10 relaxation, 4 runs (97 to 103 atoms): 89 to 126 s each on 8 vCPUs (AMD EPYC).", "r²SCAN optical spectrum and HSE06 levels in the DFT code, 4 runs (97 to 103 atoms): 108 to 273 s each on 16 vCPUs (AMD EPYC, Intel Xeon).", "r²SCAN+rVV10 elastic constants in the DFT code, with the ions' moves proposed by the learned potential PET-MAD-S 1.6, 4 runs (97 to 103 atoms): 183 to 590 s each on 16 vCPUs (AMD EPYC, Intel Xeon).", "r²SCAN response to a field in the DFT code, 4 runs (97 to 103 atoms): 21 to 29 s each on one H100.", "r²SCAN+rVV10 force constants in the DFT code, along moves proposed by the learned potential PET-MAD-S 1.6, 4 runs (97 to 103 atoms): 173 to 212 s each on 16 vCPUs (Intel Xeon)."]}